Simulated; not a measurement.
{"formula": "Ca2La2Ru", "space_group": "P4/mmm", "property": "plasma frequency and Fermi velocity", "method": {"name": "r²SCAN", "program": "The DFT code and BoltzTraP2 26.3.1", "known_error": "In our tests on 28 metals, its plasma frequencies missed the measured ones by 13% in the median and were mostly too high, most of all in the magnets Fe and FeSn, at 1.7 and 2.6 times the measured."}, "notes": ["BoltzTraP2 interpolated the bands from 720 irreducible k-points. The sums over the Fermi surface are at 300 K, without spin–orbit coupling. The plasma frequency is Drude's, unscreened. All electrons are taken to have one mean free path λ, which isn't calculated. Correlations that make electrons heavier are left out."], "structure": {"cell": {"a": 5.454, "c": 5.995}, "sites": [["Ca", "1a", 0, 0, 0], ["Ca", "1c", 0.5, 0.5, 0], ["La", "2e", 0, 0.5, 0.5], ["Ru", "1b", 0, 0, 0.5]], "relaxed_in": "r²SCAN", "starting_structure": "a calculated one from the Alexandria database"}, "values": {"plasma_frequency_eV": 2.72, "rms_fermi_velocity_1e5_m_per_s": 3.74, "resistivity_times_mean_free_path_1e-16_ohm_m2": 27.3, "lowest_plasma_frequency_eV": 2.49, "highest_plasma_frequency_eV": 2.82, "resistivity_times_mean_free_path_along_best_axis_1e-16_ohm_m2": 25.4, "resistivity_times_mean_free_path_along_worst_axis_1e-16_ohm_m2": 31.9}, "ground_state": {"method": "r²SCAN", "program": "dft", "energy_above_hull_meV_per_atom": 49, "magnetic_order": "none"}, "notes_on_the_results": {"notes": ["The plasma frequency is 2.82 eV in the ab plane and 2.49 along c, with a root mean square of 2.72. On their own k-mesh, these sums have 0.72 states per eV and atom at the Fermi level.", "The resistivity times λ is 25.4 × 10⁻¹⁶ Ω m² in the ab plane and 31.9 along c, with a harmonic mean of 27.3."]}, "run_times": {"this_property": ["r²SCAN single point with band energies, 2 runs (5 atoms, 250 k-points): 13 s (bands at 50 k-points) and 15 s (bands at 120 k-points) on 4 vCPUs (AMD EPYC).", "r²SCAN single point with band energies, 5 runs (5 atoms, 250 k-points): from 8 s (bands at 292 k-points) to 12 s (bands at 320 k-points) on 16 vCPUs (AMD EPYC), summing to 50 s.", "BoltzTraP2, band interpolation and Boltzmann transport, 4 runs (5 atoms, 6 bands): from 3 s (50 irreducible k-points) to 7 s (720 irreducible k-points) on 4 vCPUs (AMD EPYC), summing to 16 s.", "Together these used 16 vCPU-minutes."]}}